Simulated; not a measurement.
{"material": "amorphous SiO₂/largely crystalline HfO₂ with an oxide layer of 75% Al and 25% Ti", "family": "dipole layers between amorphous silica and largely crystalline hafnia", "design": {"dopant": "Al", "codopant": "Ti", "share": 25}, "added_cations_1e14_per_cm2": {"Al": 5.44, "Ti": 1.81}, "method": "Learned potentials made this structure. NEP89 quenched the two films, and PET-MAD relaxed them, and then, with every mass set to 25 u, melted the middle of the stack at 5000 K, held it at 3200 K for 4.5 ps, cooled it to 1400 K in 9 ps and then to 100 K, and relaxed it. r²SCAN at 500 eV (PAW, Γ point, dipole correction) then relaxed it for up to 12 steps, towards 0.12 eV/Å. Atoms tagged 0 stayed where the potentials put them, and those tagged 2 moved as one body. The undoped stacks' and crystalline oxides' values were calculated beforehand in the DFT code, with the same PAW files. A threshold shift is the vacuum step of a blank, which is the same stack with a layer of HfO₂, less this stack's.", "check_against_measurements": "This method missed its check: for six elements, differences between mean shifts were 0.32 V off, where 0.25 was allowed and predicting no change gives 0.44. That supports a large change's direction, and not its size. The other quantities are unchecked. Measured with Al alone, in other stacks: +40 mV for each 10¹⁴/cm² (Suarez-Segovia et al., IEEE Electron Device Letters), and +0.12 V for 0.56 nm of its oxide (Zheng et al., IEEE Transactions on Electron Devices, 2022). Measured with Ti alone, in other stacks: about +0.25 V for 1 nm of its oxide (Maeng et al., Applied Physics Letters 96, 082905, 2010).", "limits": "There is no silicon channel, gate metal or fixed charge, and the layer was put at the interface by hand. The potentials have no explicit long-range electrostatics. PET-MAD's energies favour large dipoles more than r²SCAN's do, so it probably exaggerates differences between layers. The slab's free faces can set its gap. The melt's height is fixed by an assumed volume for each oxide, which the added thickness mostly repeats.", "note": "This is one small glass. Its step scatters from glass to glass by 0.6 to 1.2 V, depending on the layer, so only the mean of many is a prediction. A state's shares are as the DFT code divides it among the atoms, and another division would give other shares.", "zero_of_the_shifts": "The blank only adds HfO₂ to HfO₂, which should shift nothing, yet its vacuum step lies 0.26 ± 0.05 V from that of the stack with no layer, for an unknown cause. So the zero of these shifts is unsure by about that much, and those from the blank were mostly more negative than the measured ones.", "threshold_shift_of_all_cells_V": {"mean": 0.167, "standard_error": 0.069, "cells": 128, "mean_from_the_stack_with_no_layer": 0.431}, "r2SCAN": {"vacuum_step_hafnia_less_silica_eV": -2.216, "slab_gap_eV": 3.061, "highest_filled_state_shares": {"O": 0.96, "Si": 0.03, "Hf": 0.0, "Ti": 0.0, "Al": 0.0}, "lowest_empty_state_shares": {"O": 0.18, "Si": 0.01, "Hf": 0.01, "Ti": 0.79, "Al": 0.01}, "threshold_shift_V": 1.114, "largest_force_left_eV_per_angstrom": 0.084, "dopants": {"Al": {"effective_coordination_number": 4.2, "oxygen_bond_angstrom": 1.792, "share_of_its_oxygens_on_Si": 0.44, "share_of_its_oxygens_on_Hf": 0.56}, "Ti": {"effective_coordination_number": 3.63, "oxygen_bond_angstrom": 1.859, "share_of_its_oxygens_on_Si": 0.22, "share_of_its_oxygens_on_Hf": 0.67}}, "Si_O_Si_bridges": 42, "oxygens_on_one_Si": 12, "O_O_bonds": 0}, "structure_from_the_learned_potentials": {"cell_angstrom": [10.5, 10.5, 28.0], "elements": "O Si O Si O O Si Si O Si O Si O O O O Si O O O O Si Si O O O Si O O O O O Si O O O O Si O O O O Si O O Si Si Si O O O Si O O Si O O O O O O Si Si O O O O O Si Si Si Si O O O O O Hf O Hf O Hf O O O O Hf O O O Hf O O O Hf Hf O O O O O Hf O O O Hf O O O O O Hf Hf Hf Hf Hf Hf O O Hf O O O O Hf Hf O Hf O O Hf O Hf O O O O Hf Hf Hf O O O O Ti Al Al O O Al O O O O O O Al O Al Al O Ti O O O", "tags": "110001111000001110101000011001101010100010010100000011001001111111111100121211121111221212211211111221221222122112122122212212122222111122121211111111111111111111111", "positions_angstrom": [[3.479, 0.135, 13.428], [7.775, 4.362, 11.56], [5.775, 4.204, 5.391], [0.482, 7.724, 6.034], [7.397, 4.171, 7.401], [2.769, 3.447, 9.721], [5.912, 0.796, 10.026], [2.746, 1.565, 13.478], [6.804, 4.18, 12.874], [7.151, 4.893, 5.954], [1.87, 5.605, 8.269], [2.647, 4.184, 8.28], [4.549, 8.046, 6.292], [10.038, 4.964, 7.265], [6.574, 2.162, 9.393], [6.959, 5.21, 10.376], [6.495, 6.589, 9.627], [0.224, 9.252, 5.49], [7.767, 7.546, 9.318], [6.677, 8.81, 7.405], [5.705, 0.723, 11.658], [1.114, 0.074, 5.942], [10.056, 5.0, 5.634], [2.691, 8.866, 8.195], [0.391, 0.531, 7.31], [0.906, 6.55, 11.879], [2.291, 6.388, 12.637], [0.072, 7.45, 7.61], [1.223, 1.496, 5.161], [10.112, 6.021, 9.741], [0.539, 2.714, 10.852], [8.544, 4.627, 5.13], [3.157, 10.032, 9.361], [0.797, 4.043, 5.154], [2.519, 4.924, 13.17], [3.434, 2.932, 5.445], [6.954, 10.079, 9.814], [5.918, 7.465, 6.923], [4.088, 4.281, 7.544], [10.306, 6.548, 5.152], [7.346, 9.411, 13.321], [8.363, 1.619, 7.496], [0.286, 5.98, 8.29], [8.361, 2.94, 11.072], [2.669, 10.062, 5.996], [6.649, 4.891, 14.342], [9.507, 0.617, 8.118], [7.537, 9.067, 8.75], [5.611, 6.534, 8.215], [2.092, 7.518, 5.982], [8.942, 9.605, 8.223], [4.738, 3.371, 6.348], [9.593, 0.966, 12.309], [9.62, 1.081, 9.646], [7.131, 2.637, 7.885], [1.788, 3.089, 7.407], [9.064, 7.638, 11.852], [5.706, 2.26, 7.118], [6.842, 6.506, 5.986], [5.058, 4.929, 14.922], [4.575, 0.336, 9.172], [9.627, 1.913, 11.022], [4.29, 7.971, 11.347], [5.624, 7.534, 10.608], [3.458, 6.638, 11.56], [3.365, 9.091, 10.663], [3.558, 2.588, 14.393], [2.113, 0.754, 9.703], [2.043, 2.214, 10.511], [9.918, 6.386, 11.315], [1.808, 2.898, 5.77], [3.081, 8.616, 6.63], [8.51, 8.647, 15.772], [2.087, 9.16, 22.866], [9.868, 3.746, 15.419], [5.587, 9.158, 22.862], [3.864, 8.323, 17.167], [0.305, 6.924, 18.571], [9.091, 0.417, 19.259], [3.838, 2.761, 22.428], [2.047, 2.839, 19.185], [3.69, 1.623, 18.781], [7.329, 6.349, 14.216], [5.576, 5.67, 19.148], [3.84, 4.23, 21.037], [7.339, 4.229, 21.046], [5.6, 4.647, 17.164], [2.096, 6.717, 22.811], [0.144, 5.291, 17.233], [0.337, 4.233, 21.05], [7.337, 2.756, 22.433], [5.868, 8.292, 18.556], [5.573, 0.672, 19.098], [9.087, 6.716, 22.818], [3.876, 7.017, 18.722], [0.405, 1.526, 18.707], [3.741, 0.362, 17.219], [7.297, 5.926, 17.193], [2.047, 5.588, 19.154], [2.091, 3.909, 22.858], [7.341, 1.504, 20.847], [5.367, 9.712, 17.105], [3.846, 6.758, 20.852], [0.33, 1.507, 20.852], [7.19, 4.036, 15.652], [5.59, 5.347, 21.334], [0.335, 9.479, 21.052], [7.34, 6.757, 20.856], [4.726, 8.556, 12.819], [3.836, 9.478, 21.046], [9.085, 3.908, 22.866], [8.688, 4.327, 17.189], [2.266, 4.202, 17.657], [3.839, 8.009, 22.439], [2.099, 9.419, 17.428], [0.337, 8.012, 22.446], [9.087, 5.348, 21.342], [2.122, 0.282, 19.188], [5.588, 1.464, 22.798], [7.337, 8.009, 22.442], [3.836, 1.503, 20.846], [9.549, 0.82, 15.389], [7.339, 9.476, 21.048], [5.589, 6.714, 22.812], [8.629, 7.826, 13.796], [0.336, 2.76, 22.436], [6.878, 3.353, 18.098], [5.588, 0.092, 21.329], [0.339, 6.759, 20.86], [9.085, 9.16, 22.87], [2.086, 0.096, 21.335], [5.585, 3.906, 22.859], [7.451, 7.062, 18.805], [2.152, 9.412, 15.383], [9.262, 2.682, 18.185], [9.04, 5.602, 19.16], [2.086, 1.468, 22.803], [9.086, 0.096, 21.336], [7.477, 1.538, 18.746], [2.09, 5.349, 21.336], [4.13, 3.198, 17.588], [9.083, 1.465, 22.809], [1.193, 2.406, 16.957], [7.324, 0.147, 17.215], [5.767, 10.1, 13.175], [0.216, 2.167, 15.526], [0.962, 8.085, 14.932], [9.091, 8.191, 18.378], [0.282, 10.396, 17.442], [10.193, 0.316, 13.779], [0.838, 7.822, 16.769], [1.162, 1.473, 14.089], [3.808, 5.654, 17.281], [2.756, 2.049, 11.937], [9.129, 5.136, 11.995], [2.075, 4.637, 15.633], [3.494, 9.087, 14.273], [10.371, 9.094, 13.917], [0.416, 5.186, 15.418], [3.411, 4.298, 14.492], [2.426, 7.556, 13.836], [9.02, 9.809, 16.911], [5.156, 9.597, 15.075], [10.381, 6.619, 14.592], [2.039, 8.068, 18.982]]}, "structure_after_r2SCAN": {"cell_angstrom": [10.5, 10.5, 28.0], "elements": "O Si O Si O O Si Si O Si O Si O O O O Si O O O O Si Si O O O Si O O O O O Si O O O O Si O O O O Si O O Si Si Si O O O Si O O Si O O O O O O Si Si O O O O O Si Si Si Si O O O O O Hf O Hf O Hf O O O O Hf O O O Hf O O O Hf Hf O O O O O Hf O O O Hf O O O O O Hf Hf Hf Hf Hf Hf O O Hf O O O O Hf Hf O Hf O O Hf O Hf O O O O Hf Hf Hf O O O O Ti Al Al O O Al O O O O O O Al O Al Al O Ti O O O", "tags": "110001111000001110101000011001101010100010010100000011001001111111111100121211121111221212211211111221221222122112122122212212122222111122121211111111111111111111111", "positions_angstrom": [[3.522, 0.211, 13.36], [7.794, 4.419, 11.52], [5.775, 4.204, 5.391], [0.482, 7.724, 6.034], [7.397, 4.171, 7.401], [2.811, 3.463, 9.712], [5.897, 0.814, 9.97], [2.788, 1.637, 13.427], [6.817, 4.214, 12.826], [7.151, 4.893, 5.954], [1.87, 5.605, 8.269], [2.647, 4.184, 8.28], [4.549, 8.046, 6.292], [10.038, 4.964, 7.265], [6.58, 2.181, 9.388], [6.956, 5.24, 10.356], [6.5, 6.613, 9.61], [0.224, 9.252, 5.49], [7.783, 7.55, 9.309], [6.677, 8.81, 7.405], [5.669, 0.786, 11.598], [1.114, 0.074, 5.942], [10.056, 5.0, 5.634], [2.691, 8.866, 8.195], [0.391, 0.531, 7.31], [0.912, 6.611, 11.825], [2.31, 6.449, 12.547], [0.072, 7.45, 7.61], [1.223, 1.496, 5.161], [10.092, 5.994, 9.729], [0.553, 2.769, 10.777], [8.544, 4.627, 5.13], [3.156, 10.062, 9.324], [0.797, 4.043, 5.154], [2.556, 4.975, 13.05], [3.434, 2.932, 5.445], [6.927, 10.082, 9.8], [5.918, 7.465, 6.923], [4.088, 4.281, 7.544], [10.306, 6.548, 5.152], [7.38, 9.525, 13.217], [8.363, 1.619, 7.496], [0.286, 5.98, 8.29], [8.394, 3.024, 10.988], [2.669, 10.062, 5.996], [6.66, 5.006, 14.242], [9.507, 0.617, 8.118], [7.537, 9.067, 8.75], [5.611, 6.534, 8.215], [2.092, 7.518, 5.982], [8.942, 9.605, 8.223], [4.738, 3.371, 6.348], [9.591, 1.079, 12.277], [9.624, 1.083, 9.641], [7.131, 2.637, 7.885], [1.788, 3.089, 7.407], [9.092, 7.714, 11.784], [5.706, 2.26, 7.118], [6.842, 6.506, 5.986], [5.071, 5.053, 14.805], [4.57, 0.363, 9.105], [9.641, 1.982, 10.965], [4.318, 8.031, 11.303], [5.655, 7.586, 10.587], [3.464, 6.706, 11.465], [3.399, 9.166, 10.648], [3.6, 2.672, 14.331], [2.113, 0.78, 9.677], [2.053, 2.241, 10.469], [9.92, 6.432, 11.28], [1.808, 2.898, 5.77], [3.081, 8.616, 6.63], [8.522, 8.811, 15.672], [2.12, 9.399, 22.726], [9.894, 3.891, 15.311], [5.621, 9.397, 22.722], [3.901, 8.524, 17.059], [0.34, 7.12, 18.438], [9.121, 0.622, 19.125], [3.872, 3.0, 22.289], [2.075, 3.046, 19.054], [3.721, 1.819, 18.631], [7.323, 6.467, 14.081], [5.607, 5.883, 19.017], [3.874, 4.469, 20.898], [7.373, 4.468, 20.907], [5.633, 4.841, 17.063], [2.13, 6.956, 22.671], [0.196, 5.45, 17.12], [0.37, 4.472, 20.91], [7.37, 2.995, 22.293], [5.916, 8.502, 18.43], [5.6, 0.876, 18.963], [9.12, 6.955, 22.678], [3.902, 7.219, 18.586], [0.437, 1.716, 18.569], [3.77, 0.557, 17.074], [7.33, 6.129, 17.061], [2.082, 5.803, 19.026], [2.124, 4.148, 22.718], [7.375, 1.743, 20.707], [5.405, 9.914, 16.989], [3.879, 6.998, 20.712], [0.363, 1.746, 20.712], [7.214, 4.193, 15.567], [5.624, 5.587, 21.195], [0.368, 9.718, 20.913], [7.374, 6.996, 20.716], [4.755, 8.606, 12.782], [3.869, 9.718, 20.906], [9.119, 4.147, 22.726], [8.717, 4.516, 17.076], [2.296, 4.402, 17.544], [3.872, 8.249, 22.299], [2.13, 9.605, 17.293], [0.37, 8.251, 22.306], [9.121, 5.588, 21.202], [2.155, 0.491, 19.048], [5.622, 1.704, 22.658], [7.371, 8.248, 22.303], [3.87, 1.743, 20.707], [9.564, 0.967, 15.289], [7.373, 9.715, 20.908], [5.622, 6.954, 22.672], [8.638, 7.938, 13.704], [0.369, 3.0, 22.296], [6.921, 3.57, 18.011], [5.622, 0.331, 21.189], [0.373, 6.998, 20.721], [9.119, 9.399, 22.73], [2.119, 0.335, 21.195], [5.618, 4.146, 22.719], [7.492, 7.275, 18.661], [2.186, 9.522, 15.255], [9.289, 2.854, 18.031], [9.074, 5.81, 19.025], [2.119, 1.708, 22.663], [9.119, 0.335, 21.196], [7.509, 1.746, 18.611], [2.124, 5.588, 21.196], [4.166, 3.402, 17.47], [9.117, 1.705, 22.67], [1.226, 2.57, 16.834], [7.349, 0.362, 17.079], [5.789, 10.188, 13.098], [0.237, 2.317, 15.415], [0.992, 8.197, 14.82], [9.132, 8.393, 18.257], [0.311, 10.568, 17.321], [10.233, 0.426, 13.707], [0.871, 7.978, 16.651], [1.2, 1.563, 14.028], [3.835, 5.86, 17.149], [2.765, 2.103, 11.892], [9.122, 5.208, 12.003], [2.112, 4.774, 15.51], [3.54, 9.155, 14.183], [10.395, 9.208, 13.827], [0.451, 5.313, 15.306], [3.445, 4.383, 14.384], [2.449, 7.618, 13.751], [9.038, 10.013, 16.775], [5.204, 9.711, 14.99], [10.386, 6.744, 14.51], [2.063, 8.282, 18.858]]}, "run_times": ["melt and quench of 2 cells with the learned potential PET-MAD, 64 runs (165 atoms): 2,324 to 6,083 s each on 4 vCPUs (AMD EPYC, Intel Xeon).", "r²SCAN relaxation, 128 runs (165 atoms): 109 to 715 s each on 16 vCPUs (AMD EPYC, Intel Xeon).", "HSE06 single point, 4 runs (165 atoms): 461 to 932 s each on 16 vCPUs (AMD EPYC, Intel Xeon)."]}